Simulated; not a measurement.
{"formula": "Na5NiO2(CO3)", "space_group": "Pmm2", "property": "refractive index and optical absorption", "method": {"name": "r²SCAN+U by independent particles, moved to HSE06's gap, without excitons, local fields, phonons or spin–orbit coupling", "program": "dft", "known_error": "We have no test on magnets, and in our tests on 54 other crystals with direct gaps over 1.2 eV, it missed the refractive index measured below the gap by 3% on average."}, "notes": ["In a magnet one shift for all transitions is crude, and those within an ion's own shell, which colour many such crystals, are missing.", "The onsets share the error of HSE06's gap. In our tests on 44 magnetic insulators of 3d metals, HSE06 missed the measured gap, mostly an edge of absorption, by 0.7 eV on average, and was usually too wide.", "The remaining notes are on the crystal's structure and ground state.", "In our tests on oxides, the gap in r²SCAN with a U missed measured ones by 0.5 eV on average, and was about as often too wide as too narrow.", "r²SCAN+U can choose the wrong magnetic order, or give one to a crystal that really has none."], "caution": "The crystal's structure or ground state is in some doubt; see the notes after the results.", "structure": {"cell": {"a": 4.409, "b": 8.365, "c": 4.799}, "sites": [["Na", "1a", 0, 0, 0], ["Na", "2g", 0, 0.2795, 0.4579], ["Na", "2h", 0.5, 0.2538, 0.9654], ["Ni", "1b", 0, 0.5, 0.9557], ["C", "1c", 0.5, 0, 0.5344], ["O", "1c", 0.5, 0, 0.8028], ["O", "2g", 0, 0.288, 0.9553], ["O", "2h", 0.5, 0.1348, 0.4029]], "relaxed_in": "r²SCAN+U (U = 2.4 eV on Ni)", "starting_structure": "a calculated one from the Materials Project"}, "values": {"refractive_index_at_long_wavelengths": 1.65, "electronic_permittivity": 2.72, "refractive_index_at_589_nm": 1.7, "refractive_index_at_589_nm_by_polarisation": {"along a": 1.63, "along b": 1.72, "along c": 1.77}, "birefringence_at_long_wavelengths": 0.112, "birefringence_at_589_nm": 0.139, "abbe_number": 15, "onset_of_direct_absorption_at_1_per_μm_eV": 3.52, "onset_above_band_gap_eV": 0.66, "onset_of_direct_absorption_at_10_per_μm_eV": 3.8, "direct_absorption_at_589_nm_per_μm": 0, "efficiency_of_an_ideal_solar_cell_0.5_μm_thick_by_direct_absorption_percent": 2.0}, "ground_state": {"method": "r²SCAN+U", "program": "dft", "energy_above_hull_meV_per_atom": 53, "magnetic_order": "antiferromagnetic"}, "notes_on_the_results": {"notes": ["Every transition is moved up by 1.05 eV, which makes the least direct gap 2.89 eV, as in HSE06. The band gap in HSE06 is 2.86 eV, and without phonons nothing is absorbed between the two.", "The transition across r²SCAN+U's least direct gap is forbidden or nearly so: its Kane energy 2|p|²/m is under 0.01 eV. The first transition at that point whose mean Kane energy is 1 eV or more lies 2.17 eV higher.", "Direct absorption that is under 1 per μm, but can still matter in a thick piece, begins at the least direct gap of 2.89 eV.", "Some polarisation reaches 1 per μm at 3.14 eV, and at 3.94 eV all of them do, a spread of 0.81 eV. By axis, it is first reached at 3.94 eV along a, 3.14 eV along b and 3.53 eV along c.", "Up to 10 eV, the mean ε₂, smoothed by 0.1 eV, has 5 peaks, of which the lowest in energy and the most prominent are 1.5 at 4.1 eV, 2.4 at 5.1 eV, 2.9 at 6.0 eV and 3.4 at 9.1 eV.", "Sunlight (AM1.5G) offers 2.7 mA/cm² above the band gap of 2.86 eV, of which a film 500 nm thick on a mirror, with no reflection at its front, absorbs 0.9. With only the radiative loss of a perfect absorber with that gap, a film's efficiency would be 2.0%.", "The remaining notes are on the crystal's structure and ground state.", "The lowest calculated mixture of competing phases rests on the fitted energy of Ni, with which that metal's compounds are usually off by 0.1 eV for each of its atoms, and seldom by over 0.3. Alloys and other metal-rich compounds of Ni are left out in r²SCAN+U, and one of them might lower the mixture."]}, "run_times": {"this_property": ["HSE06 single point with band energies (24 atoms, 32 k-points, bands at 1 k-point, spin-polarised): 60 s on 16 vCPUs (Intel Xeon).", "r²SCAN+U single point with independent-particle optics (24 atoms, 108 k-points, 182 bands, k·p interpolation between the k-points, spin-polarised): 2.3 min on 16 vCPUs (Intel Xeon).", "r²SCAN+U single point with independent-particle optics (24 atoms, 108 k-points, 1 k-point for the optics, 45 empty bands, spin-polarised): 46 s on 16 vCPUs (Intel Xeon).", "Together these used 66 vCPU-minutes."]}}